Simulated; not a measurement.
{"material": "A free film of monoclinic (P2₁/c) Hf0.5Zr0.5O2 with (001) faces, 6 layers of cations thick, at its crystal's own lattice, with 2 × (HCl taken up) on each face of the cell", "series": ["A free film of monoclinic (P2₁/c) Hf0.5Zr0.5O2 with (001) faces, 6 layers of cations thick, at its crystal's own lattice, with both faces ended alike. What changes is the ending.", "A free film of a compound in the phase monoclinic (P2₁/c) with (001) faces, 6 layers of cations thick, at its crystal's own lattice, with 2 × (HCl taken up) on each face of the cell. What changes is the compound.", "A free film of monoclinic (P2₁/c) Hf0.5Zr0.5O2 with (001) faces, 6 layers of cations thick, at its crystal's own lattice, with n × (HCl taken up) on each face of the cell. What changes is the number n.", "A free film of Hf0.5Zr0.5O2 with faces that come from the fluorite cube's {100}, 6 layers of cations thick, at its crystal's own lattice, with 2 × (HCl taken up) on each face of the cell. What changes is the phase and its face."], "method": "Plane-wave PAW DFT in VASP 6.6.1, with static nuclei and a 600 eV cutoff, on a neutral periodic film of Hf6Zr6O24Cl4H4 with 14 Å of vacuum and a dipole correction. It was cut from the crystal's r²SCAN+rVV10 structure (indexed on a cell of 5.109, 5.208 and 5.269 Å at 90.0°, 99.2° and 90.0°), with a face of 5.109 × 5.208 Å at 90.0°. Hf and Zr fill alternate planes, which cross the film. Energies are on a 2×2 k-mesh that is shifted off Γ. Levels are on a 2×2 one with Γ, which can miss a band's edge, and so are HSE06's energies, as differences from r²SCAN+rVV10's. One-shot HSE06 is HSE06's energy and levels on r²SCAN+rVV10's orbitals, without self-consistency. There is no vibrational energy, substrate or electrode. The learned potential PET-MAD, with an electrostatic term of ours, relaxed 966 arrangements of a face on 1 cut of the crystal, with the inside held, and then 32 whole films. With its steps, r²SCAN+rVV10 relaxed 1 structure. No larger cell was searched, and no other phase unless the film fell into it. Every atom was free, with no symmetry. The other functionals' values are single points on that structure and on its crystal's. By our own marks, a film keeps its phase if at most a twentieth of its middle layers' bonds break, as few are new, and as vectors they lie within 0.42 Å of the crystal's on average. A bond that moves by over 1.2 Å counts as broken.", "known_errors": ["We have no measured energy for this sort of ending.", "The crystals' ionisation energies in HSE06, one-shot or self-consistent, against 9 from photoemission on oxides and GaN: 7% off on average (our mark is 10%), and 3 are too large in size; the changes between them are 71% off (mark 50%), and 24 of 27 go the right way. This missed our marks.", "A search with twice the effort, from another seed, found a lower form, by over 0.02 J/m², in 3 of 34 films with an ending or moved ions that keep their phase. The largest gain was 0.09 J/m², or 8% of their mean surface energy.", "The records give the forms so found, but a film with no such start may have missed as much.", "With hydrogen on the faces, the levels depend on which of several nearly tied arrangements is lowest. In 33 of our first 94 watered films with several forms, those within 0.1 eV of each other differed by over 0.5 eV in the vacuum's step, and by up to 1.9 eV, or 30% of an ionisation energy.", "In PBEsol, Quantum ESPRESSO's energies for each area differ from VASP's by 1.1% on average, in 82 of our bare films.", "On average over the 306 of our bare Hf0.5Zr0.5O2 films that had both, one-shot HSE06 differs from self-consistent HSE06 by 0.2% in the energy for each area, +0.05 eV (+0.6%) in the ionisation energy and +0.13 eV (+2.4%) in the gap."], "thickness_at_the_crystal's_density_nm": 1.56, "r²SCAN+rVV10_phase": "Of the 42 bonds that its middle has as cut, it has broken 0, and it has made 0 new. As vectors they lie 0.10 Å from the crystal's. The coordination there is 6.7. So it keeps its phase.", "energies": {"about": "The film's energy over that of its crystal and the gases, for the area of its two faces, so it's their mean. The cell takes up 4 HCl, as free molecules at 0 K.", "surface_energy_J_per_m2": {"r²SCAN+rVV10": -0.115, "r²SCAN": -0.105, "PBEsol": -0.145, "LDA": -0.406, "one-shot HSE06": -0.054, "HSE06": -0.06}, "the_compound's_usual_phase": "monoclinic (P2₁/c)", "the_film's_energy_over_that_phase's_crystal_and_the_gases_meV_per_cation": {"r²SCAN+rVV10": -31.3, "r²SCAN": -28.8, "PBEsol": -40.1, "LDA": -112.1, "one-shot HSE06": -14.9, "HSE06": -16.6}, "its_own_crystal's_part_of_that_meV_per_cation": {"r²SCAN+rVV10": 0.4, "r²SCAN": 0.3, "PBEsol": 0.1, "LDA": 0.3, "one-shot HSE06": 0.1, "HSE06": 0.1}, "coverage": "7.52 × (HCl taken up) per nm²", "energy_of_the_change_from_the_bare_film_eV": {"for": "each (HCl taken up)", "r²SCAN+rVV10": -1.693, "r²SCAN": -1.474, "PBEsol": -1.465, "LDA": -1.919, "one-shot HSE06": -1.326, "HSE06": -1.329, "methods_agree_on_the_sign": "yes"}}, "r²SCAN+rVV10_stress": {"about": "The film's stress beyond its crystal's, as the mean of its two faces. It's positive where a face would shrink, and x is along the cell's first axis.", "surface_stress_N_per_m": {"xx": -3.96, "yy": -1.79, "xy": -1.09}}, "levels_eV": {"the_top's_vacuum_over_the_bottom's": {"r²SCAN+rVV10": 0.16, "r²SCAN": 0.16, "PBEsol": 0.15, "LDA": 0.15, "HSE06": 0.17}, "about_the_edges": "Against the vacuum beside each face. The film's own edges are its last filled and first empty levels, wherever in the film they lie. The crystal's edges are those of the bulk, placed by the mean potential at the middle layers' cations, so they leave out surface states and confinement.", "the_film's_own_edges": {"r²SCAN+rVV10": {"top": {"ionisation_energy": 8.16, "electron_affinity": 4.67}, "bottom": {"ionisation_energy": 7.99, "electron_affinity": 4.51}, "gap": 3.49}, "one-shot HSE06": {"top": {"ionisation_energy": 8.81, "electron_affinity": 4.21}, "bottom": {"ionisation_energy": 8.64, "electron_affinity": 4.05}, "gap": 4.6}, "HSE06": {"top": {"ionisation_energy": 8.76, "electron_affinity": 4.31}, "bottom": {"ionisation_energy": 8.59, "electron_affinity": 4.14}, "gap": 4.45}}, "the_crystal's_edges": {"r²SCAN+rVV10": {"top": {"ionisation_energy": 9.05, "electron_affinity": 4.73}, "bottom": {"ionisation_energy": 8.89, "electron_affinity": 4.56}, "gap": 4.32}, "one-shot HSE06": {"top": {"ionisation_energy": 9.79, "electron_affinity": 4.28}, "bottom": {"ionisation_energy": 9.62, "electron_affinity": 4.11}, "gap": 5.51}, "HSE06": {"top": {"ionisation_energy": 9.8, "electron_affinity": 4.38}, "bottom": {"ionisation_energy": 9.63, "electron_affinity": 4.21}, "gap": 5.41}}, "change_in_the_crystal's_ionisation_energy_from_the_bare_film_as_the_faces'_mean": {"r²SCAN+rVV10": 1.29, "one-shot HSE06": 1.29, "HSE06": 1.33, "methods_agree_on_the_sign": "yes"}}, "r²SCAN+rVV10_structure": {"about": "Coordinations are Hoppe's effective ones, with their weighted bond lengths. An anion's charge is Bader's, with its hydrogens'. A face's anions are those down to 1.2 Å under its outer layer of cations.", "space_group_within_0.05_A": "P1", "its_cut_leaves_two_like_faces": true, "the_crystal": {"coordination": 6.7, "bond_A": 2.134, "bader_charge_e": 2.66, "anions": ["4 O on 3 cations at 2.09 Å, -1.31 e", "4 O on 4 cations at 2.20 Å, -1.36 e"]}, "layers_of_cations_from_the_top": {"coordination": [6.7, 6.6, 6.7, 6.7, 6.6, 6.6], "bond_A": [2.191, 2.13, 2.132, 2.132, 2.13, 2.189], "bader_charge_e": [2.63, 2.66, 2.66, 2.66, 2.66, 2.64]}, "spacings_between_them_A": [2.637, 2.626, 2.625, 2.628, 2.635], "their_changes_from_the_crystal's_percent": [1.4, 1.0, 0.9, 1.0, 1.3], "each_face's_anions_and_any_foreign_ones_inside": {"top": ["1 Cl on 1 cation at 2.55 Å, -0.68 e", "1 Cl on 2 cations at 2.62 Å, -0.66 e", "1 O on 3 cations at 2.07 Å, -1.29 e", "1 O on 4 cations at 2.22 Å, -1.36 e", "2 OH on 2 cations at 2.07 Å, -0.65 e"], "bottom": ["1 Cl on 1 cation at 2.53 Å, -0.68 e", "1 Cl on 2 cations at 2.63 Å, -0.66 e", "1 O on 3 cations at 2.07 Å, -1.29 e", "1 O on 4 cations at 2.23 Å, -1.36 e", "2 OH on 2 cations at 2.06 Å, -0.65 e"]}, "cell_A": [[5.109, 0.0, 0.0], [0.0, 5.208, 0.0], [0.0, 0.0, 32.1]], "fractional_positions": {"Cl": "0.7830 0.8084 0.7821; 0.3912 0.3006 0.7627; 0.7937 0.7009 0.2353; 0.4030 0.1950 0.2179", "H": "0.1857 0.8050 0.7600; 0.9485 0.1926 0.7519; 0.2369 0.8116 0.2468; 0.9892 0.1903 0.2382", "O": "0.2656 0.7902 0.7324; 0.9070 0.2172 0.7226; 0.8368 0.6884 0.6853; 0.4656 0.2388 0.6683; 0.3770 0.7492 0.6573; 0.0085 0.3134 0.6406; 0.9229 0.8195 0.6046; 0.5508 0.2539 0.5853; 0.4606 0.7426 0.5766; 0.0959 0.1802 0.5580; 0.0048 0.6750 0.5233; 0.6361 0.2423 0.5033; 0.5440 0.7546 0.4949; 0.1805 0.3184 0.4760; 0.0901 0.8215 0.4412; 0.7193 0.2566 0.4217; 0.6293 0.7455 0.4129; 0.2620 0.1838 0.3948; 0.1782 0.6820 0.3582; 0.8027 0.2475 0.3410; 0.7146 0.7566 0.3299; 0.3480 0.3048 0.3140; 0.2808 0.7845 0.2760; 0.9152 0.2044 0.2661", "Zr": "0.6042 0.9544 0.7119; 0.6846 0.5413 0.6281; 0.7688 0.9564 0.5466; 0.8534 0.5416 0.4648; 0.9382 0.9577 0.3826; 0.0192 0.5253 0.3016", "Hf": "0.1675 0.4713 0.6964; 0.2490 0.0408 0.6159; 0.3335 0.4559 0.5337; 0.4181 0.0423 0.4520; 0.5016 0.4564 0.3705; 0.5810 0.0417 0.2872"}}, "run_times": ["a search of the faces with the learned potential PET-MAD, 5 runs (36 to 44 atoms): 219 to 369 s each on 16 vCPUs (AMD EPYC, Intel Xeon).", "relaxations with the learned potential PET-MAD, 2 runs (36 to 44 atoms): 45 to 68 s each on 8 vCPUs (AMD EPYC).", "a film's PBEsol single point in Quantum ESPRESSO (36 atoms): 506 s on 16 vCPUs (AMD EPYC).", "a crystal's PBEsol single point in Quantum ESPRESSO (12 atoms): 38 s on 8 vCPUs (AMD EPYC)."]}